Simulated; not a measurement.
{"formula": "Nb2VFe", "space_group": "P4/mmm", "property": "relaxed structure and formation energy", "method": {"name": "r²SCAN", "program": "dft", "known_error": "On magnetic metals in our tests, it missed measured formation enthalpies by 0.08 eV per atom and volumes by 2% on average. Its competing phases and elements may have used any of our builds. Put on one zero, their energies agreed within 0.13 meV per atom in nine of ten, but about one magnetic run in fifty ended in another state."}, "notes": ["A learned potential took the relaxation's first steps, and DFT finished it. No distortion of lower symmetry was looked for, except any that an order of spins or orbitals brings, so the crystal may be unstable against one.", "The hull is built from a list of measured and predicted phases of these elements, in the same method. Most of those were relaxed by a learned potential and then loosely by DFT, which in a few left the potential's cell as it was.", "In our tests the cohesive energies of 22 transition metals missed by 0.4 eV per atom on average, and a compound carries its elements' errors in proportion.", "The states at the Fermi level are averaged over about 0.1 eV.", "The formation energy is relative to bcc Nb, bcc V and ferromagnetic bcc Fe.", "Our list of phases has no other structure of this formula, so none was compared.", "r²SCAN puts the magnetic metals Cr, Fe and Co too low in energy beside many of their compounds, so one that has been made can seem unstable, most of all where that element is among its competing phases. In our tests, the formation energies of CoSb, Co₂P, Zr₂Co, HfCo₂, FeGe, FeSi and Cr₃Si lay about 0.1 to 0.2 eV per atom above measured ones, but those of Pt's alloys with Cr or Fe (CrPt₃, FePt, FePt₃ and Fe₃Pt) lay about as far below.", "r²SCAN can give a metal moments that are too large, or that the real one lacks, and can choose the wrong order."], "structure": {"cell": {"a": 4.377, "c": 3.122}, "sites": [["Nb", "2e", 0, 0.5, 0.5], ["V", "1a", 0, 0, 0], ["Fe", "1c", 0.5, 0.5, 0]], "relaxed_in": "r²SCAN", "before_relaxation": {"source": "a calculated one from the Alexandria database", "space_group": "P4/mmm", "cell": {"a": 4.387, "c": 3.12}, "sites": [["Nb", "2e", 0, 0.5, 0.5], ["V", "1a", 0, 0, 0], ["Fe", "1c", 0.5, 0.5, 0]]}}, "values": {"formation_energy_eV_per_atom": 0.044, "energy_above_hull_meV_per_atom": 104, "cohesive_energy_eV_per_atom": 5.51, "band_gap_eV": 0.0, "states_at_fermi_level_per_eV_per_atom": 0.88, "unenhanced_sommerfeld_coefficient_mJ_per_K2_per_mol_of_atoms": 2.08, "density_g_per_cm3": 8.12, "volume_Å3_per_atom": 14.95, "magnetic_order": "antiferromagnetic", "kind_of_order_is_decided_in_this_method": true, "net_moment_μB_per_formula_unit": 0.0, "dimensions_of_bonding": 3, "is_polar": false, "nearest_neighbours_Å": {"Nb–Fe": 2.69, "Nb–V": 2.69}, "neighbours": {"Nb": "4 V at 2.69 Å, 4 Fe at 2.69 Å and 6 Nb (4 at 3.09 and 2 at 3.12 Å)", "V": "8 Nb at 2.69 Å, 4 Fe at 3.09 Å and 2 V at 3.12 Å", "Fe": "8 Nb at 2.69 Å, 4 V at 3.09 Å and 2 Fe at 3.12 Å"}, "lowest_mixture_of_other_formulas": [{"formula": "Nb", "share_of_atoms": 0.4}, {"formula": "VFe2", "space_group": "I4/mmm", "share_of_atoms": 0.3, "formation_energy_eV_per_atom": -0.127, "structure_is_by_analogy": true}, {"formula": "Nb2V3Fe", "space_group": "R-3m", "share_of_atoms": 0.3, "formation_energy_eV_per_atom": -0.073, "structure_is_from": "Alexandria"}], "energy_above_that_mixture_meV_per_atom": 104}, "run_times": {"relaxation_and_ground_state": ["The learned potential PET-OMat, first guess at the structure, which DFT may not use (4 atoms): 8 s on 4 vCPUs (Intel Xeon).", "r²SCAN single point, 18 runs: from 6 s (4 atoms, 784 k-points, light settings) to 59 s (8 atoms, 360 k-points, spin-polarised, light settings) on 4 vCPUs (Intel Xeon), summing to 8.0 min.", "r²SCAN single point (16 atoms, 256 k-points, spin-polarised, light settings): 36 s on 16 vCPUs (Intel Xeon).", "r²SCAN relaxation, 2 runs (4 atoms, spin-polarised): 22 s (576 k-points, 5 steps) and 38 s (512 k-points, 8 steps) on 4 vCPUs (Intel Xeon).", "r²SCAN relaxation, 4 runs (spin-polarised): from 7 s (8 atoms, 256 k-points, 6 steps) to 36 s (4 atoms, 3,388 k-points, 5 steps) on 16 vCPUs, summing to 92 s.", "r²SCAN single point, 2 runs (4 atoms, spin-polarised, light settings): 26 s (648 k-points) and 34 s (720 k-points) on 4 vCPUs (Intel Xeon).", "r²SCAN single point with band energies (8 atoms, 704 k-points, bands at 188 k-points, spin-polarised): 24 s on 16 vCPUs (Intel Xeon).", "Together these used 81 vCPU-minutes."]}}